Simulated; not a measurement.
{"formula": "AgIn12Ga6", "space_group": "R-3", "property": "plasma frequency and Fermi velocity", "method": {"name": "r²SCAN", "program": "The DFT code and BoltzTraP2 26.3.1", "known_error": "In our tests on 28 metals, its plasma frequencies missed the measured ones by 13% in the median and were mostly too high, most of all in the magnets Fe and FeSn, at 1.7 and 2.6 times the measured."}, "notes": ["BoltzTraP2 interpolated the bands from 15747 irreducible k-points. The sums over the Fermi surface are at 300 K, without spin–orbit coupling. The plasma frequency is Drude's, unscreened. All electrons are taken to have one mean free path λ, which isn't calculated. Correlations that make electrons heavier are left out."], "caution": "The crystal's structure or ground state is in some doubt; see the notes after the results.", "structure": {"cell": {"a": 11.62, "c": 11.994}, "sites": [["Ag", "3a", 0, 0, 0], ["In", "18f", 0.0675, 0.4536, 0.6117], ["In", "18f", 0.0021, 0.8434, 0.2931], ["Ga", "18f", 0.0285, 0.2331, 0.4634]], "relaxed_in": "r²SCAN", "starting_structure": "a calculated one from the Alexandria database"}, "values": {"plasma_frequency_eV": 4.94, "rms_fermi_velocity_1e5_m_per_s": 7.59, "resistivity_times_mean_free_path_1e-16_ohm_m2": 16.4, "lowest_plasma_frequency_eV": 4.8, "highest_plasma_frequency_eV": 5.2, "resistivity_times_mean_free_path_along_best_axis_1e-16_ohm_m2": 14.9, "resistivity_times_mean_free_path_along_worst_axis_1e-16_ohm_m2": 17.2}, "ground_state": {"method": "r²SCAN", "program": "dft", "energy_above_hull_meV_per_atom": 80, "magnetic_order": "none"}, "notes_on_the_results": {"notes": ["The plasma frequency is 4.80 eV in the ab plane and 5.20 along c, with a root mean square of 4.94. On their own k-mesh, these sums have 0.40 states per eV and atom at the Fermi level.", "The resistivity times λ is 17.2 × 10⁻¹⁶ Ω m² in the ab plane and 14.9 along c, with a harmonic mean of 16.4.", "The remaining notes are on the crystal's structure and ground state.", "The crystal's relaxation moved far from the starting structure.", "Started from a learned potential's guess instead, DFT relaxes the crystal into another form, with space group R-3 and 24.24 Å³ per atom, which is 13 meV per atom lower, and which the energy above the hull doesn't count."]}, "run_times": {"this_property": ["r²SCAN single point with band energies, 29 runs (19 atoms, 5×5×5 k-mesh): from 13 s (bands at 32 k-points) to 10 min (bands at 1,312 k-points) on 16 vCPUs (Intel Xeon), summing to 72 min.", "BoltzTraP2, band interpolation and Boltzmann transport, 5 runs (19 atoms): from 3 s (8 bands, 32 irreducible k-points) to 18 s (9 bands, 1,722 irreducible k-points) on 4 vCPUs (AMD EPYC), summing to 42 s.", "BoltzTraP2, band interpolation and Boltzmann transport, 2 runs (19 atoms, 9 bands): 89 s (5,878 irreducible k-points) and 17 min (15,747 irreducible k-points) on 32 vCPUs.", "Together these used 29 vCPU-hours."]}}